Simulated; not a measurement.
{"formula": "BaTiS3", "space_group": "P6_3/mmc", "property": "orbital make-up of the electronic states", "method": {"name": "r²SCAN, with Löwdin's projections of the states", "program": "our DFT code", "known_error": "In our tests on 61 crystals, our DFT code and VASP agreed within 0.05 eV on a centre and 1 point on a share nine times in ten, but another choice of orbitals often changes a share by 10 to 60% of itself, and typically moves a centre by 0.1 eV, or by 0.3 for an early metal's d and 0.7 for a metal's p."}, "notes": ["Our DFT code projects the states on free atoms' orbitals, made orthogonal by Löwdin's method, and our own script averages over energy, so counts and shares are approximate.", "A shell's centre is the mean energy of the middle 80% of its filled states, over all its element's atoms, and its marks are the means around their 10% and 90% points. Its count includes its share of the bonds, so a formally empty shell has one too.", "Energies are from the Fermi level, and states are counted down to −17 eV. A shell may have gaps between its marks, so its centre is a mean and needn't be a level. Weight in a distant band can pull a mark far out, and the centre too.", "Densities of states are of both spins, and are converged to about 5%, except beside narrow peaks and in dips. Those at the Fermi level are averaged over about 0.1 eV, so beside a steep edge they take in its tail.", "The rest of the states lies in shells that aren't named, such as most elements' outer s, or in no orbital, as between the atoms. Most metals' empty p shells aren't projected on, so their neighbours' counts and shares take in part of that weight.", "The empty d shell of Ba is projected on for the shares, and not for the counts.", "The d shell of Ba is wide enough to take in part of the neighbours' states, so its weight at the Fermi level can be too high.", "These states are calculated without spin–orbit coupling, which would split Ba 5p.", "The remaining notes are on the crystal's structure and ground state.", "A real form can lie above another if it is made at high pressure or temperature. DFT can also misrank two forms, as r²SCAN puts rutile above anatase, and hcp Co above bcc."], "caution": "The crystal's structure or ground state is in some doubt; see the notes after the results.", "structure": {"cell": {"a": 6.78, "c": 5.844}, "sites": [["Ba", "2c", "1/3", "2/3", 0.25], ["Ti", "2a", 0, 0, 0], ["S", "6h", 0.8351, 0.6702, 0.25]], "relaxed_in": "r²SCAN", "starting_structure": "a calculated one from the Materials Project"}, "values": {"filled_shells": {"Ba 5p": {"electrons_per_atom": 6.0, "centre_eV": -12.85, "lower_mark_eV": -13.4, "upper_mark_eV": -12.0}, "Ti 3d": {"electrons_per_atom": 2.6, "centre_eV": null, "lower_mark_eV": null, "upper_mark_eV": -1.5}, "S 3p": {"electrons_per_atom": 4.9, "centre_eV": -2.5, "lower_mark_eV": -4.1, "upper_mark_eV": -0.7}}, "states_at_the_fermi_level_per_eV_per_atom": 0.05, "mean_states_per_eV_per_atom_in_ranges_from_the_fermi_level": {"−1.5 to 0 eV": 0.57, "−0.3 to 0 eV": 0.16, "0 to 0.3 eV": 0.081, "0 to 1.5 eV": 0.35}, "shares_at_the_fermi_level_percent": {"S 3p": 73, "Ti 3d": 23, "Ba 5d": 2, "the rest": 2}, "states_at_the_fermi_level_per_eV_per_atom_of_its_element": {"Ba 5d": 0.004, "Ti 3d": 0.059, "S 3p": 0.061}}, "ground_state": {"method": "r²SCAN", "program": "our DFT code", "energy_above_hull_meV_per_atom": 13, "magnetic_order": "none"}, "notes_on_the_results": {"notes": ["Part of Ti 3d lies far down, among the s bands, which pull its lower mark down to −8.0 eV, and can pull its centre too, which comes out at −3.07 eV, so neither is given as a value.", "Within 1.5 eV of the Fermi level the density of states, per eV and atom and averaged over about 0.1 eV, is highest (2.22) at +1.45 eV. Within 1.5 eV of the Fermi level it is lowest (0.041) at +0.05 eV.", "The remaining notes are on the crystal's structure and ground state.", "The crystal lies 13 meV per atom above another structure of this formula, one from Alexandria in space group Cc.", "The ground state's bands, in r²SCAN, touch or overlap only slightly, and that functional can close a real gap."]}, "run_times": {"this_property": ["Our DFT code, r²SCAN single point with density of states, 2 runs (10 atoms, 6×6×6 k-mesh, 11×11×11 k-mesh for the density of states): 6 s each on 16 vCPUs (AMD EPYC).", "Of these, the runs added for the analysis of the shells used 96 vCPU-seconds.", "Of these, the runs added for the analysis of the Fermi level used 96 vCPU-seconds."]}}